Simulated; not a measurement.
{"formula": "LiTl2CdCl5", "space_group": "Cmc2_1", "property": "electric field gradients and quadrupole couplings", "method": {"name": "r²SCAN+rVV10", "program": "dft", "known_error": "In our tests on 74 crystals, 83 quadrupole couplings of various elements lay typically 10% from the measured ones, and within 25% four times in five, though small ones can be far off."}, "notes": ["The gradients are for atoms at rest. Vzz is the tensor's principal value of largest size. A coupling is the size of eQVzz/h, for the isotope's tabulated quadrupole moment Q (Stone, IAEA, INDC(NDS)-0833, 2021). A site's number counts its element's sites in the structure's order.", "Spin–orbit coupling is left out, which can move the gradients at and beside Tl. In our tests it moved some heavy elements' by next to nothing, and Bi's in Bi₂Se₃ by over half.", "We haven't compared a gradient at Tl1 and Tl2 with measurement, so the known error doesn't cover it.", "The remaining notes are on the crystal's structure and ground state.", "Without spin–orbit coupling, the gap in r²SCAN+rVV10 of a halide of Tl or Pb is typically about 10% too narrow."], "caution": "Some of these results are doubtful; see the notes after them.", "structure": {"cell": {"a": 4.001, "b": 17.918, "c": 13.003}, "sites": [["Li", "4a", 0, 0.0563, 0], ["Tl", "4a", 0, 0.3694, 0.1357], ["Tl", "4a", 0, 0.3956, 0.7636], ["Cd", "4a", 0, 0.2921, 0.4271], ["Cl", "4a", 0, 0.0028, 0.6563], ["Cl", "4a", 0, 0.1492, 0.4457], ["Cl", "4a", 0, 0.187, 0.0633], ["Cl", "4a", 0, 0.2164, 0.7938], ["Cl", "4a", 0, 0.44, 0.4048]], "relaxed_in": "r²SCAN+rVV10", "starting_structure": "a calculated one from the Alexandria database"}, "values": {"sites": {"Li": {"Vzz_1e21_V_per_m2": 0.105, "asymmetry": 0.38, "isotope": "7Li", "quadrupole_coupling_size_MHz": 0.102, "highest_NQR_line_MHz": 0.052}, "Tl1": {"Vzz_1e21_V_per_m2": 4.74, "asymmetry": 0.04}, "Tl2": {"Vzz_1e21_V_per_m2": -9.57, "asymmetry": 0.92}, "Cd": {"Vzz_1e21_V_per_m2": 3.93, "asymmetry": 0.81}, "Cl1": {"Vzz_1e21_V_per_m2": -1.32, "asymmetry": 0.92, "Vzz_axis": "towards a neighbouring Li", "isotope": "35Cl", "quadrupole_coupling_size_MHz": 2.61, "highest_NQR_line_MHz": 1.48}, "Cl2": {"Vzz_1e21_V_per_m2": 6.27, "asymmetry": 0.38, "Vzz_axis": "along b (towards a neighbouring Cd)", "isotope": "35Cl", "quadrupole_coupling_size_MHz": 12.4, "highest_NQR_line_MHz": 6.34}, "Cl3": {"Vzz_1e21_V_per_m2": -4.7, "asymmetry": 0.87, "Vzz_axis": "towards a neighbouring Li", "isotope": "35Cl", "quadrupole_coupling_size_MHz": 9.28, "highest_NQR_line_MHz": 5.19}, "Cl4": {"Vzz_1e21_V_per_m2": -6.62, "asymmetry": 0.73, "Vzz_axis": "along b", "isotope": "35Cl", "quadrupole_coupling_size_MHz": 13.1, "highest_NQR_line_MHz": 7.09}, "Cl5": {"Vzz_1e21_V_per_m2": 5.82, "asymmetry": 0.38, "Vzz_axis": "at 88° to its shortest bond (to Li)", "isotope": "35Cl", "quadrupole_coupling_size_MHz": 11.5, "highest_NQR_line_MHz": 5.89}}}, "ground_state": {"method": "r²SCAN+rVV10", "program": "dft", "energy_above_hull_meV_per_atom": 21, "magnetic_order": "none"}, "notes_on_the_results": {"notes": ["By Löwdin's projections, Cl2's p orbital along the axis of Vzz holds 1.83 electrons, and the two across it 1.85 each on average; Cl4's p orbital along the axis of Vzz holds 1.89 electrons, and the two across it 1.84 each on average; Cl5's p orbital along the axis of Vzz holds 1.84 electrons, and the two across it 1.92 each on average. These counts move charge from anions to cations, so they compare only between sites with like neighbours, and to about 0.03 electron. In our tests an imbalance of under 0.2 electron followed the gradient poorly.", "Where the asymmetry is near 1, Vzz's sign and axis say little."]}, "run_times": {"this_property": ["r²SCAN+rVV10 single point with electric field gradients (18 atoms, 120 k-points): 33 s on 16 vCPUs (Intel Xeon).", "r²SCAN+rVV10 single point (18 atoms, 120 k-points): 38 s on 16 vCPUs (Intel Xeon).", "Together these used 19 vCPU-minutes."]}}